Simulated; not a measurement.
{"formula": "Ba3LaAl2O8", "space_group": "P2/c", "property": "electric field gradients and quadrupole couplings", "method": {"name": "r²SCAN", "program": "dft", "known_error": "In our tests on 74 crystals, none a known magnet or with a U, 83 quadrupole couplings lay typically 10% from the measured ones, but small ones can be far off, and in four salts with nearly degenerate d orbitals Fe's Mössbauer splittings were mostly 1.6 to 3 times too large."}, "notes": ["The gradients are for atoms at rest. Vzz is the tensor's principal value of largest size. A coupling is the size of eQVzz/h, for the isotope's tabulated quadrupole moment Q (Stone, IAEA, INDC(NDS)-0833, 2021). A site's number counts its element's sites in the structure's order.", "The gradients are those of the magnetic state, whose order, uneven filling of the orbitals or slight distortion can give a site a gradient or an asymmetry that the structure's symmetry forbids. Where it makes a site's atoms differ, the largest is given. An NQR line leaves out the hyperfine field of that order, which would split it.", "The remaining notes are on the crystal's structure and ground state.", "Where the moments lie on non-metals, the gap in r²SCAN can be far narrower than a hybrid functional's.", "r²SCAN can choose the wrong magnetic order, or give one to a crystal that really has none."], "caution": "Some of these results are doubtful; see the notes after them.", "values": {"sites": {"Ba1": {"Vzz_1e21_V_per_m2": 15.9, "asymmetry": 0.72, "isotope": "137Ba", "quadrupole_coupling_size_MHz": 90.6, "highest_NQR_line_MHz": 49.1}, "Ba2": {"Vzz_1e21_V_per_m2": 10.3, "asymmetry": 0.76, "isotope": "137Ba", "quadrupole_coupling_size_MHz": 58.8, "highest_NQR_line_MHz": 32.1}, "La": {"Vzz_1e21_V_per_m2": -15.6, "asymmetry": 0.14, "isotope": "139La", "quadrupole_coupling_size_MHz": 77.6, "highest_NQR_line_MHz": 16.6}, "Al": {"Vzz_1e21_V_per_m2": -0.47, "asymmetry": 0.6, "Vzz_axis": "at 38° to its shortest bond (to O)", "isotope": "27Al", "quadrupole_coupling_size_MHz": 1.68, "highest_NQR_line_MHz": 0.475}, "O1": {"Vzz_1e21_V_per_m2": 11.9, "asymmetry": 0.18, "isotope": "17O", "quadrupole_coupling_size_MHz": 7.39, "highest_NQR_line_MHz": 2.2}, "O2": {"Vzz_1e21_V_per_m2": -0.78, "asymmetry": 0.76, "isotope": "17O", "quadrupole_coupling_size_MHz": 0.48, "highest_NQR_line_MHz": 0.132}, "O3": {"Vzz_1e21_V_per_m2": -0.95, "asymmetry": 0.98, "isotope": "17O", "quadrupole_coupling_size_MHz": 0.587, "highest_NQR_line_MHz": 0.156}, "O4": {"Vzz_1e21_V_per_m2": -0.91, "asymmetry": 0.43, "isotope": "17O", "quadrupole_coupling_size_MHz": 0.562, "highest_NQR_line_MHz": 0.163}}}, "structure": {"cell": {"a": 7.529, "b": 5.969, "c": 10.463, "beta": 94.73}, "sites": [["Ba", "2e", 0, 0.2185, 0.25], ["Ba", "4g", 0.3236, 0.2483, 0.5797], ["La", "2f", 0.5, 0.2524, 0.25], ["Al", "4g", 0.2222, 0.2515, 0.9131], ["O", "4g", 0.0057, 0.2067, 0.6369], ["O", "4g", 0.2583, 0.2564, 0.0817], ["O", "4g", 0.3119, 0.4995, 0.3556], ["O", "4g", 0.3447, 0.0251, 0.8565]], "relaxed_in": "r²SCAN", "starting_structure": "a calculated one from the Alexandria database"}, "ground_state": {"method": "r²SCAN", "program": "dft", "energy_above_hull_meV_per_atom": 87, "magnetic_order": "antiferromagnetic", "kind_of_order_is_decided_in_this_method": false}, "notes_on_the_results": {"notes": ["By Löwdin's projections, Al's p orbital along the axis of Vzz holds 0.45 electrons, and the two across it 0.44 each on average. These counts move charge from anions to cations, so they compare only between sites with like neighbours, and to about 0.03 electron. In our tests an imbalance of under 0.2 electron followed the gradient poorly.", "Where the asymmetry is near 1, Vzz's sign and axis say little.", "The remaining notes are on the crystal's structure and ground state.", "The crystal's relaxation began in space group P-3m1 with 14 atoms in the primitive cell, and didn't keep that symmetry.", "The magnetic order is undecided, since the lowest states are too close to rank with confidence.", "The gap depends on the order: in r²SCAN and on the same k-points, another state, with a net moment of 1.0 μB per formula unit, has a gap that is 0.11 eV narrower."]}, "run_times": {"this_property": ["r²SCAN single point with electric field gradients (56 atoms, 72 k-points, spin-polarised): 76 s on 16 vCPUs (AMD EPYC).", "r²SCAN single point (56 atoms, 72 k-points, spin-polarised): 6.8 min on 16 vCPUs (Intel Xeon).", "Together these used 2.2 vCPU-hours."]}}